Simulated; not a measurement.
{"formula": "NbFe6P4", "space_group": "P-6m2", "property": "Bader charges", "method": {"name": "r²SCAN, with Bader's analysis of the density", "program": "our DFT code", "known_error": "In our tests on over 100 crystals, our DFT code's and VASP's mean charges of an element differed by 0.01 e in the median, and by about 0.3 e at most, in perchlorates, where our DFT code's match a calculation with all the electrons."}, "notes": ["Sites are numbered by element in the order of the structure's list, and are given only where an element's atoms differ by 0.05 e or more.", "A Bader charge is not an oxidation state: in a salt it's usually smaller, and in an alloy it also counts how the atoms share the space.", "Our own script averages the atoms' charges, and gives any maximum of the density on a bond between two like atoms of a non-metal or metalloid to those atoms.", "Electrons between the atoms, as in an electride, count as an atom's unless the density has a maximum there.", "The remaining notes are on the crystal's structure and ground state.", "r²SCAN puts the magnetic metals Cr, Fe and Co too low in energy beside many of their compounds, so one that has been made can seem unstable, most of all where that element is among its competing phases.", "r²SCAN can give a metal moments that are too large, or that the real one lacks, and can choose the wrong order."], "caution": "The crystal's structure or ground state is in some doubt; see the notes after the results.", "structure": {"cell": {"a": 6.541, "c": 3.483}, "sites": [["Nb", "1a", 0, 0, 0], ["Fe", "3j", 0.5406, 0.4594, 0], ["Fe", "3k", 0.1998, 0.8002, 0.5], ["P", "1c", "1/3", "2/3", 0], ["P", "3k", 0.8187, 0.1813, 0.5]], "relaxed_in": "r²SCAN", "starting_structure": "a guess, made by putting other elements into another crystal's structure, and relaxing or resizing it with learned potentials"}, "values": {"mean_charges_e": {"Nb": 1.37, "Fe": 0.35, "P": -0.87}, "charges_of_unlike_sites_e": {"Fe1": 0.47, "Fe2": 0.23, "P1": -0.92, "P2": -0.85}, "mean_basin_volumes_Å3": {"Nb": 13.4, "Fe": 9.8, "P": 14.2}}, "ground_state": {"method": "r²SCAN", "program": "our DFT code", "energy_above_hull_meV_per_atom": 71, "magnetic_order": "antiferromagnetic"}, "notes_on_the_results": {"notes": ["The remaining notes are on the crystal's structure and ground state.", "In its magnetic order, a distortion shifts atoms by up to 0.02 Å, which is averaged out in the structure that is given."]}, "run_times": {"this_property": ["Our DFT code, r²SCAN single point with Bader charges (22 atoms, 512 k-points, spin-polarised): 3.1 min on 16 vCPUs (AMD EPYC)."]}}